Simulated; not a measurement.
{"material": "amorphous SiO₂/largely crystalline HfO₂ with an oxide layer of 75% Na and 25% In", "family": "dipole layers between amorphous silica and largely crystalline hafnia", "design": {"dopant": "In", "codopant": "Na", "share": 75}, "added_cations_1e14_per_cm2": {"In": 1.81, "Na": 5.44}, "method": "Learned potentials made this structure. NEP89 quenched the two films, and PET-MAD relaxed them, and then, with every mass set to 25 u, melted the middle of the stack at 5000 K, held it at 3200 K for 4.5 ps, cooled it to 1400 K in 9 ps and then to 100 K, and relaxed it. r²SCAN at 500 eV (PAW, Γ point, dipole correction) then relaxed it for up to 12 steps, towards 0.12 eV/Å. Atoms tagged 0 stayed where the potentials put them, and those tagged 2 moved as one body. The undoped stacks' and crystalline oxides' values were calculated beforehand in the DFT code, with the same PAW files. A threshold shift is the vacuum step of a blank, which is the same stack with a layer of HfO₂, less this stack's.", "check_against_measurements": "This method missed its check: for six elements, differences between mean shifts were 0.32 V off, where 0.25 was allowed and predicting no change gives 0.44. That supports a large change's direction, and not its size. The other quantities are unchecked. No measured shift was compared for In. No measured shift was compared for Na.", "limits": "There is no silicon channel, gate metal or fixed charge, and the layer was put at the interface by hand. The potentials have no explicit long-range electrostatics. PET-MAD's energies favour large dipoles more than r²SCAN's do, so it probably exaggerates differences between layers. The slab's free faces can set its gap. The melt's height is fixed by an assumed volume for each oxide, which the added thickness mostly repeats.", "note": "This is one small glass. Its step scatters from glass to glass by 0.6 to 1.2 V, depending on the layer, so only the mean of many is a prediction. A state's shares are as the DFT code divides it among the atoms, and another division would give other shares.", "zero_of_the_shifts": "The blank only adds HfO₂ to HfO₂, which should shift nothing, yet its vacuum step lies 0.26 ± 0.05 V from that of the stack with no layer, for an unknown cause. So the zero of these shifts is unsure by about that much, and those from the blank were mostly more negative than the measured ones.", "threshold_shift_of_all_cells_V": {"mean": -1.382, "standard_error": 0.087, "cells": 126, "mean_from_the_stack_with_no_layer": -1.115}, "r2SCAN": {"vacuum_step_hafnia_less_silica_eV": -0.9, "slab_gap_eV": 2.596, "highest_filled_state_shares": {"Si": 0.03, "O": 0.95, "Hf": 0.0, "Na": 0.02, "In": 0.0}, "lowest_empty_state_shares": {"Si": 0.04, "O": 0.56, "Hf": 0.07, "Na": 0.03, "In": 0.3}, "threshold_shift_V": -0.573, "largest_force_left_eV_per_angstrom": 0.56, "dopants": {"In": {"effective_coordination_number": 4.0, "oxygen_bond_angstrom": 2.066, "share_of_its_oxygens_on_Si": 0.62, "share_of_its_oxygens_on_Hf": 0.38}, "Na": {"effective_coordination_number": 4.88, "oxygen_bond_angstrom": 2.365, "share_of_its_oxygens_on_Si": 0.64, "share_of_its_oxygens_on_Hf": 0.5}}, "Si_O_Si_bridges": 42, "oxygens_on_one_Si": 12, "O_O_bonds": 0}, "structure_from_the_learned_potentials": {"cell_angstrom": [10.5, 10.5, 28.0], "elements": "Si Si O O O O O Si O O Si O O O Si O O O Si O O Si Si O O O O Si O O O O Si O Si O Si O Si O O O O O Si O Si Si Si O O Si Si O O O O O O Si O O O O O Si O Si Si O Si O O O O Hf O Hf Hf Hf O O O O O O Hf Hf Hf O O O Hf Hf Hf O O O O O Hf O O O O Hf Hf O O Hf O Hf O O O Hf Hf O O O Hf Hf O O Hf O Hf Hf O Hf O Hf O O O O O O O O O O O O Na O O Na Na O O O Na Na Na In In O", "tags": "00011101010000001100100100011011000111101101111110000000010110110001011022212212211211211212211211212222111122221212121212111122212211111111222211111111111111", "positions_angstrom": [[7.484, 8.54, 6.18], [7.099, 0.85, 6.169], [1.597, 6.34, 5.838], [6.15, 0.39, 12.174], [5.554, 4.027, 11.945], [8.482, 10.237, 11.551], [4.735, 9.194, 8.847], [1.733, 7.846, 11.244], [6.748, 2.186, 5.303], [0.163, 0.911, 11.563], [2.865, 2.581, 6.306], [6.34, 3.605, 7.413], [8.898, 7.745, 6.227], [1.711, 3.65, 5.869], [1.023, 4.974, 6.48], [5.766, 0.5, 7.069], [3.069, 4.953, 12.477], [7.962, 4.713, 11.954], [5.43, 6.338, 5.944], [4.28, 2.982, 5.665], [7.459, 2.298, 10.927], [6.027, 9.98, 8.319], [9.657, 0.68, 7.999], [10.285, 3.634, 12.481], [5.428, 6.012, 7.559], [2.886, 7.628, 7.795], [1.308, 4.886, 8.082], [3.913, 3.745, 11.823], [1.545, 6.531, 10.252], [9.919, 5.189, 6.288], [6.961, 0.065, 9.509], [10.069, 6.254, 12.749], [6.574, 5.019, 8.196], [10.076, 2.051, 8.794], [5.82, 3.424, 5.872], [4.671, 1.326, 9.714], [7.166, 0.602, 11.006], [3.683, 2.441, 12.684], [3.273, 6.206, 13.519], [6.456, 7.503, 5.514], [3.481, 3.654, 10.255], [9.935, 5.078, 10.206], [7.07, 8.876, 7.729], [2.526, 7.431, 12.619], [6.929, 3.829, 11.052], [6.51, 4.685, 9.739], [9.712, 4.985, 11.896], [3.068, 0.368, 15.179], [9.98, 10.004, 12.099], [3.097, 2.569, 7.905], [2.08, 8.963, 5.709], [1.762, 10.338, 6.539], [2.645, 7.499, 6.19], [8.332, 1.097, 7.189], [2.472, 10.2, 7.983], [7.482, 9.965, 5.369], [10.321, 6.966, 8.239], [2.627, 8.762, 10.232], [4.007, 6.961, 5.501], [0.479, 5.829, 9.243], [1.82, 1.294, 14.651], [2.395, 1.121, 5.785], [10.189, 10.276, 9.291], [1.942, 1.578, 9.997], [0.201, 0.15, 6.869], [9.241, 6.435, 7.117], [7.943, 5.784, 7.809], [0.408, 1.154, 9.957], [3.154, 8.936, 8.717], [0.414, 8.73, 11.642], [3.4, 2.144, 9.451], [5.884, 4.93, 5.216], [5.352, 4.108, 20.767], [5.355, 7.609, 20.76], [7.88, 0.615, 20.961], [10.331, 7.566, 18.736], [7.877, 7.613, 20.958], [4.096, 0.608, 22.344], [5.456, 0.681, 18.551], [9.346, 4.111, 22.356], [2.626, 7.605, 20.951], [4.855, 6.3, 13.806], [3.55, 7.255, 17.686], [0.105, 0.621, 20.763], [1.159, 4.028, 16.955], [1.226, 5.769, 18.992], [4.097, 4.106, 22.35], [10.494, 0.633, 15.35], [2.425, 9.095, 17.464], [5.386, 2.36, 22.724], [7.813, 5.862, 15.165], [0.101, 4.109, 20.773], [9.346, 7.612, 22.345], [7.578, 5.707, 17.112], [10.3, 4.101, 18.529], [2.946, 2.354, 22.779], [1.287, 9.286, 19.123], [9.037, 4.186, 16.919], [0.137, 9.363, 22.707], [9.053, 0.358, 16.757], [1.514, 9.359, 21.24], [0.104, 7.607, 20.763], [2.63, 0.612, 20.954], [2.947, 9.356, 22.765], [9.091, 6.014, 18.544], [10.115, 0.42, 18.621], [5.308, 3.92, 18.665], [6.506, 3.985, 17.058], [8.196, 5.866, 22.778], [9.349, 0.612, 22.348], [5.356, 0.619, 20.765], [1.51, 2.359, 21.253], [0.976, 7.556, 17.027], [5.385, 9.36, 22.712], [4.046, 2.231, 18.846], [6.762, 5.861, 21.25], [2.511, 2.506, 17.585], [7.877, 4.112, 20.97], [2.335, 9.424, 15.493], [2.947, 5.861, 22.776], [5.399, 7.82, 18.582], [6.764, 9.363, 21.248], [1.233, 2.485, 19.118], [9.429, 2.233, 15.12], [8.058, 2.32, 16.71], [6.562, 2.382, 19.184], [4.094, 7.606, 22.34], [1.509, 5.856, 21.252], [8.198, 9.362, 22.776], [2.276, 5.835, 16.994], [0.136, 5.863, 22.724], [6.762, 2.362, 21.255], [4.172, 9.574, 18.285], [9.23, 9.16, 18.731], [6.492, 9.45, 19.162], [1.086, 0.573, 17.222], [6.179, 5.822, 19.017], [6.463, 1.042, 16.892], [9.208, 2.264, 18.488], [3.527, 1.073, 16.596], [8.198, 2.361, 22.784], [5.385, 5.86, 22.716], [0.138, 2.358, 22.727], [2.626, 4.108, 20.967], [3.437, 5.522, 8.968], [10.002, 9.998, 13.734], [2.439, 6.051, 14.939], [0.609, 7.707, 14.127], [6.918, 9.484, 15.953], [3.629, 4.356, 17.512], [6.731, 2.961, 14.341], [4.41, 0.092, 14.391], [8.665, 2.276, 13.024], [1.498, 2.349, 12.7], [10.008, 4.535, 14.749], [5.378, 1.635, 13.544], [6.462, 5.002, 13.941], [6.602, 7.535, 17.082]]}, "structure_after_r2SCAN": {"cell_angstrom": [10.5, 10.5, 28.0], "elements": "Si Si O O O O O Si O O Si O O O Si O O O Si O O Si Si O O O O Si O O O O Si O Si O Si O Si O O O O O Si O Si Si Si O O Si Si O O O O O O Si O O O O O Si O Si Si O Si O O O O Hf O Hf Hf Hf O O O O O O Hf Hf Hf O O O Hf Hf Hf O O O O O Hf O O O O Hf Hf O O Hf O Hf O O O Hf Hf O O O Hf Hf O O Hf O Hf Hf O Hf O Hf O O O O O O O O O O O O Na O O Na Na O O O Na Na Na In In O", "tags": "00011101010000001100100100011011000111101101111110000000010110110001011022212212211211211212211211212222111122221212121212111122212211111111222211111111111111", "positions_angstrom": [[7.484, 8.54, 6.18], [7.099, 0.85, 6.169], [1.597, 6.34, 5.838], [5.93, 0.183, 12.091], [5.385, 4.205, 12.011], [8.358, 10.445, 11.513], [4.735, 9.194, 8.847], [1.597, 7.865, 11.187], [6.748, 2.186, 5.303], [0.115, 0.965, 11.551], [2.865, 2.581, 6.306], [6.34, 3.605, 7.413], [8.898, 7.745, 6.227], [1.711, 3.65, 5.869], [1.023, 4.974, 6.48], [5.766, 0.5, 7.069], [2.731, 4.917, 12.323], [7.917, 4.655, 11.832], [5.43, 6.338, 5.944], [4.28, 2.982, 5.665], [7.097, 2.316, 10.987], [6.027, 9.98, 8.319], [9.657, 0.68, 7.999], [10.205, 3.731, 12.493], [5.428, 6.012, 7.559], [2.886, 7.628, 7.795], [1.308, 4.886, 8.082], [3.77, 3.794, 11.812], [1.493, 6.532, 10.223], [9.919, 5.189, 6.288], [6.947, 0.097, 9.476], [9.874, 6.38, 12.484], [6.574, 5.019, 8.196], [10.076, 2.051, 8.794], [5.82, 3.424, 5.872], [4.646, 1.288, 9.726], [6.942, 0.629, 10.977], [3.582, 2.528, 12.744], [2.736, 6.075, 13.494], [6.456, 7.503, 5.514], [3.486, 3.629, 10.228], [9.903, 4.995, 10.107], [7.07, 8.876, 7.729], [2.259, 7.418, 12.618], [6.738, 3.905, 11.086], [6.35, 4.712, 9.731], [9.59, 5.009, 11.784], [2.52, 0.298, 15.099], [9.852, 10.045, 11.955], [3.097, 2.569, 7.905], [2.08, 8.963, 5.709], [1.762, 10.338, 6.539], [2.645, 7.499, 6.19], [8.332, 1.097, 7.189], [2.472, 10.2, 7.983], [7.482, 9.965, 5.369], [10.321, 6.966, 8.239], [2.6, 8.738, 10.225], [4.007, 6.961, 5.501], [0.456, 5.803, 9.22], [1.427, 1.559, 14.948], [2.395, 1.121, 5.785], [10.173, 10.284, 9.299], [1.94, 1.565, 9.993], [0.201, 0.15, 6.869], [9.241, 6.435, 7.117], [7.943, 5.784, 7.809], [0.404, 1.169, 9.95], [3.154, 8.936, 8.717], [0.282, 8.796, 11.457], [3.387, 2.13, 9.441], [5.884, 4.93, 5.216], [4.508, 3.924, 20.485], [4.511, 7.424, 20.478], [7.036, 0.431, 20.679], [9.568, 7.369, 18.448], [7.033, 7.429, 20.676], [3.252, 0.424, 22.062], [4.609, 0.506, 18.22], [8.502, 3.926, 22.074], [1.782, 7.421, 20.669], [4.226, 6.046, 14.084], [2.769, 7.066, 17.402], [-0.739, 0.437, 20.481], [0.311, 3.868, 16.704], [0.445, 5.615, 18.738], [3.253, 3.922, 22.068], [10.05, 0.559, 15.192], [1.668, 8.899, 17.251], [4.542, 2.176, 22.442], [7.24, 5.708, 15.037], [-0.742, 3.924, 20.491], [8.502, 7.427, 22.063], [6.795, 5.555, 16.949], [9.489, 3.861, 18.292], [2.102, 2.17, 22.497], [0.466, 9.065, 18.86], [8.128, 3.904, 16.779], [-0.706, 9.179, 22.425], [8.492, 0.19, 16.404], [0.67, 9.175, 20.958], [-0.74, 7.423, 20.481], [1.786, 0.427, 20.672], [2.103, 9.172, 22.483], [8.332, 5.818, 18.312], [9.37, 0.225, 18.383], [4.477, 3.744, 18.37], [5.54, 3.968, 16.643], [7.352, 5.682, 22.496], [8.505, 0.428, 22.066], [4.513, 0.434, 20.483], [0.666, 2.174, 20.971], [0.214, 7.401, 16.737], [4.542, 9.175, 22.43], [3.211, 2.084, 18.59], [5.918, 5.677, 20.968], [1.721, 2.292, 17.27], [7.034, 3.928, 20.688], [1.563, 9.468, 15.29], [2.104, 5.677, 22.494], [4.566, 7.618, 18.344], [5.921, 9.179, 20.966], [0.468, 2.356, 18.84], [8.99, 2.131, 14.891], [7.38, 2.063, 16.283], [5.713, 2.228, 18.868], [3.251, 7.422, 22.058], [0.666, 5.672, 20.97], [7.355, 9.178, 22.494], [1.48, 5.624, 16.764], [-0.708, 5.679, 22.442], [5.918, 2.178, 20.973], [3.313, 9.328, 18.242], [8.436, 8.961, 18.352], [5.687, 9.27, 18.85], [0.465, 0.423, 17.124], [5.392, 5.622, 18.791], [5.843, 0.78, 16.668], [8.453, 2.001, 18.248], [3.081, 0.725, 16.576], [7.354, 2.177, 22.502], [4.542, 5.676, 22.434], [-0.706, 2.174, 22.445], [1.782, 3.923, 20.685], [3.453, 5.564, 9.014], [9.834, 9.934, 13.569], [1.681, 5.864, 14.737], [0.181, 7.71, 14.017], [6.847, 9.213, 16.616], [2.805, 4.148, 17.211], [6.342, 2.622, 14.385], [3.628, -0.014, 14.053], [8.594, 2.295, 12.736], [1.374, 2.486, 12.837], [9.388, 4.498, 14.644], [5.04, 1.276, 13.489], [5.697, 4.647, 14.266], [5.789, 7.322, 16.866]]}, "run_times": ["melt and quench of 2 cells with the learned potential PET-MAD, 64 runs (158 atoms): 2,750 to 7,012 s each on 4 vCPUs (AMD EPYC, Intel Xeon).", "r²SCAN relaxation, 126 runs (158 atoms): 117 to 786 s each on 16 vCPUs (AMD EPYC, Intel Xeon).", "HSE06 single point, 4 runs (158 atoms): 365 to 646 s each on 16 vCPUs (AMD EPYC)."]}